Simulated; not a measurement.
{"formula": "PdSe", "space_group": "P6_3/mmc", "property": "orbital make-up of the electronic states", "method": {"name": "r²SCAN, with Löwdin's projections of the states", "program": "our DFT code", "known_error": "In our tests on 61 crystals, our DFT code and VASP agreed within 0.05 eV on a centre and 1 point on a share nine times in ten, but another choice of orbitals often changes a share by 10 to 60% of itself, and typically moves a centre by 0.1 eV, or by 0.3 for an early metal's d and 0.7 for a metal's p."}, "notes": ["Our DFT code projects the states on free atoms' orbitals, made orthogonal by Löwdin's method, and our own script averages over energy, so counts and shares are approximate.", "A shell's centre is the mean energy of the middle 80% of its filled states, over all its element's atoms, and its marks are the means around their 10% and 90% points. Its count includes its share of the bonds, so a formally empty shell has one too.", "Energies are from the Fermi level, and states are counted down to −12 eV, or −17 for Se 4p. A shell may have gaps between its marks, so its centre is a mean and needn't be a level. Weight in a distant band can pull a mark far out, and the centre too.", "Densities of states are of both spins, and are converged to about 5%, except beside narrow peaks and in dips. Those at the Fermi level are averaged over about 0.1 eV, so beside a steep edge they take in its tail.", "The rest of the states lies in shells that aren't named, such as most elements' outer s, or in no orbital, as between the atoms. Most metals' empty p shells aren't projected on, so their neighbours' counts and shares take in part of that weight.", "These states are calculated without spin–orbit coupling, which would split Se 4p."], "caution": "The crystal's structure or ground state is in some doubt; see the notes after the results.", "structure": {"cell": {"a": 3.833, "c": 5.781}, "sites": [["Pd", "2a", 0, 0, 0], ["Se", "2c", "1/3", "2/3", 0.25]], "relaxed_in": "r²SCAN", "starting_structure": "a calculated one from the Alexandria database"}, "values": {"filled_shells": {"Pd 4d": {"electrons_per_atom": 9.0, "centre_eV": -3.13, "lower_mark_eV": -5.3, "upper_mark_eV": -1.3}, "Se 4p": {"electrons_per_atom": 4.3, "centre_eV": -4.23, "lower_mark_eV": -6.3, "upper_mark_eV": -0.9}}, "states_at_the_fermi_level_per_eV_per_atom": 0.46, "mean_states_per_eV_per_atom_in_ranges_from_the_fermi_level": {"−1.5 to 0 eV": 0.64, "−0.3 to 0 eV": 0.33, "0 to 0.3 eV": 0.63, "0 to 1.5 eV": 0.62}, "shares_at_the_fermi_level_percent": {"Se 4p": 52, "Pd 4d": 40, "the rest": 8}, "states_at_the_fermi_level_per_eV_per_atom_of_its_element": {"Pd 4d": 0.37, "Se 4p": 0.48}}, "ground_state": {"method": "r²SCAN", "program": "our DFT code", "energy_above_hull_meV_per_atom": 90, "magnetic_order": "none"}, "notes_on_the_results": {"notes": ["Within 1.5 eV of the Fermi level the density of states, per eV and atom and averaged over about 0.1 eV, is highest (0.94) at the lower end of that range. Within 1.5 eV of the Fermi level it is lowest (0.32) at −0.10 eV.", "The remaining notes are on the crystal's structure and ground state.", "The crystal lies 90 meV per atom above another structure of this formula, a measured one (COD 8101145) in space group P4_2/mbc."]}, "run_times": {"this_property": ["Our DFT code, r²SCAN single point with density of states (4 atoms, 726 k-points, 4,800-point k-mesh for the density of states): 13 s on 4 vCPUs (AMD EPYC)."]}}